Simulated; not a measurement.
{"formula": "Sr2MgAu4Zn3", "space_group": "P-4m2", "property": "optical response and colour of a metal", "method": {"name": "r²SCAN", "program": "dft", "known_error": "In our tests on 21 metals, its reflectance near 633 nm missed the measured one by 4 percentage points in the median, but by 19 to 28 in copper, TiN and AuAl₂, and in an earlier test by 38 in VN."}, "notes": ["The spectrum is that of independent particles, without local fields or spin–orbit coupling. The free electrons' damping isn't calculated, but taken as 0.1 eV. The transitions between bands are smeared by 0.1 eV, and their lifetimes, which would smooth peaks and dips, are left out.", "A reflectance is a flat surface's at normal incidence, and the colour is that of its mirror reflection in daylight. They and ε are means over polarisations. The film is free-standing and has that mean ε, and the sunlight is AM1.5G. The sphere is far smaller than the wavelength, and a value for a range is a mean over photon energy. The dip is the lowest clear local minimum from 390 to 750 nm, and its place is only rough.", "r²SCAN puts the filled d bands of Au too high, so any transitions from them begin too low, in a true metal by some tenths of an eV.", "The lowest plasmon is taken as the first energy at which ε₁ rises through zero with an ε₂ under 2, or under 5 if that zero is sharp. The strongest peak of energy loss can lie far higher. Over 8 eV ε₁ often grazes zero, so the plasmon can be many eV wide, and another zero could have counted. Its energy hasn't been tested against measurement."], "values": {"unscreened_plasma_energy_of_free_electrons_eV": 5.19, "least_unscreened_plasma_energy_over_polarisations_eV": 4.43, "polarisation_of_plasmon_and_onset": "across c", "lowest_plasmon_eV": 8.43, "interband_onset_eV": null, "reflectance_percent": {"450 nm": 70, "550 nm": 75, "633 nm": 71, "650 nm": 72}, "permittivity_at_633_nm": {"ε1": -13, "ε2": 14}, "dip_in_reflectance": {"wavelength_nm": 630, "reflectance_percent": 71}, "interband_ε2": {"0.5 eV": 86, "0.75 eV": 56, "1 eV": 42, "1.25 eV": 31, "1.5 eV": 24, "2 eV": 14, "3 eV": 4.4, "5 eV": 4.7}, "plasmonic_quality_−ε1/ε2_at_633_nm": 0.96, "colour_CIELAB": {"L*": 89, "a*": -2, "b*": 3, "C*": 4}, "sunlight_absorbed_by_an_opaque_piece_percent": 24, "daylight_through_a_10_nm_film_percent": 32, "width_of_hyperbolic_range_eV": 0.0, "absorption_of_a_small_sphere_in_water_um2_per_um3": {"400 to 700 nm": 23, "700 to 1350 nm": 3.3}, "mean_interband_ε2_from_800_to_2500_nm": 45}, "structure": {"cell": {"a": 4.517, "c": 10.703}, "sites": [["Sr", "2g", 0, 0.5, 0.2641], ["Mg", "1a", 0, 0, 0], ["Au", "1c", 0.5, 0.5, 0.5], ["Au", "1d", 0, 0, 0.5], ["Au", "2g", 0, 0.5, 0.8619], ["Zn", "1b", 0.5, 0.5, 0], ["Zn", "2g", 0, 0.5, 0.622]], "relaxed_in": "r²SCAN", "starting_structure": "a calculated one from the Alexandria database"}, "ground_state": {"method": "r²SCAN", "program": "dft", "energy_above_hull_meV_per_atom": 21, "magnetic_order": "none"}, "notes_on_the_results": {"notes": ["The free electrons' plasma energy is 5.19 eV (5.5 across c and 4.4 along c). The plasmon is given for light polarised across c, where the crystal conducts best. That polarisation's ε₁ first rises through zero at 4.21 eV, but with an ε₂ of 2.7 that is too damped to count as a plasmon. With such a loss a zero counts only if its width is under a fifth of its energy, and this one's width is 1.73 eV. The lowest zero that is sharp, or has little loss, is the plasmon at 8.43 eV. By axis, the lowest plasmons are: none under 8 eV (a zero at 4.21 eV is too damped) across c and 3.93 eV along c.", "Up to 8 eV, the mean ε₂ of the transitions between bands has a local peak of 4.8 at 5.2 eV. For light polarised across c, the ε₂ of the transitions between bands is already over 1 at 0.3 eV, the lowest energy that is looked at, so no onset is given. A clear window, in which it stays under 1 just above the plasmon, is looked for only where the plasmon lies under 5 eV.", "At 633 nm, depending on the polarisation, it reflects 68% across c and 77% along c, a contrast of 9 points.", "Between 0.5 and 5 eV, a small sphere of it in water absorbs with its most prominent peak at 3.52 eV, where its cross-section for each volume is 152 μm² per μm³ and ε is −2.9 + 1.5i for the polarisation that absorbs most. The sphere's plasmon needs ε₁ near −3.5 and a small ε₂.", "From 3.93 eV to 4.21 eV, ε₁ is negative for one polarisation and positive for another. But to count as hyperbolic it has to be larger in size than ε₂ in both, and no such range is 0.05 eV wide. Within that stretch it comes nearest at 4.08 eV, where ε is −0.63 + 2.2i across c and 0.55 + 2.7i along c."]}, "run_times": {"this_property": ["r²SCAN single point with independent-particle optics (10 atoms, 256 k-points, 128-point k-mesh for the optics, 147 bands, k·p interpolation between the k-points): 2.3 min on 4 vCPUs (AMD EPYC)."]}}